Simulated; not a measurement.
{"formula": "IrTeSe2", "space_group": "P1", "property": "orbital make-up of the electronic states", "method": {"name": "r²SCAN, with Löwdin's projections of the states", "program": "our DFT code", "known_error": "In our tests on 61 crystals, our DFT code and VASP agreed within 0.05 eV on a centre and 1 point on a share nine times in ten, but another choice of orbitals often changes a share by 10 to 60% of itself, and typically moves a centre by 0.1 eV, or by 0.3 for an early metal's d and 0.7 for a metal's p."}, "notes": ["Our DFT code projects the states on free atoms' orbitals, made orthogonal by Löwdin's method, and our own script averages over energy, so counts and shares are approximate.", "A shell's centre is the mean energy of the middle 80% of its filled states, over all its element's atoms, and its marks are the means around their 10% and 90% points. Its count includes its share of the bonds, so a formally empty shell has one too.", "Energies are from the Fermi level, and states are counted down to −12 eV, or −17 for Te 5s, Te 5p and Se 4p. A shell may have gaps between its marks, so its centre is a mean and needn't be a level. Weight in a distant band can pull a mark far out, and the centre too.", "Densities of states are of both spins, and are converged to about 5%, except beside narrow peaks and in dips. Those at the Fermi level are averaged over about 0.1 eV, so beside a steep edge they take in its tail.", "The rest of the states lies in shells that aren't named, such as most elements' outer s, or in no orbital, as between the atoms. Most metals' empty p shells aren't projected on, so their neighbours' counts and shares take in part of that weight.", "These states are calculated without spin–orbit coupling, which would split Ir 5d, Se 4p and Te 5p."], "caution": "The crystal's structure or ground state is in some doubt; see the notes after the results.", "values": {"filled_shells": {"Ir 5d": {"electrons_per_atom": 7.8, "centre_eV": -3.22, "lower_mark_eV": -5.8, "upper_mark_eV": -1.4}, "Te 5s": {"electrons_per_atom": 1.9, "centre_eV": -11.92, "lower_mark_eV": -14.3, "upper_mark_eV": -7.2}, "Te 5p": {"electrons_per_atom": 3.9, "centre_eV": -3.92, "lower_mark_eV": -6.9, "upper_mark_eV": -1.3}, "Se 4p": {"electrons_per_atom": 4.2, "centre_eV": -4.14, "lower_mark_eV": -6.9, "upper_mark_eV": -1.4}}, "states_at_the_fermi_level_per_eV_per_atom": 0.033, "mean_states_per_eV_per_atom_in_ranges_from_the_fermi_level": {"−1.5 to 0 eV": 0.41, "−0.3 to 0 eV": 0.028, "0 to 0.3 eV": 0.14, "0 to 1.5 eV": 0.49}, "shares_at_the_fermi_level_percent": {"Se 4p": 50, "Te 5p": 24, "Ir 5d": 19, "Te 5s": 1, "the rest": 5}, "states_at_the_fermi_level_per_eV_per_atom_of_its_element": {"Ir 5d": 0.025, "Te 5s": 0.002, "Te 5p": 0.032, "Se 4p": 0.033}}, "structure": {"cell": {"a": 5.146, "b": 6.098, "c": 6.899, "alpha": 64.54, "beta": 88.78, "gamma": 86.93}, "sites": [["Ir", "1a", 0, 0, 0], ["Ir", "1a", 0.0046, 0.697, 0.6147], ["Te", "1a", 0.209, 0.3821, 0.9899], ["Te", "1a", 0.3125, 0.7039, 0.3072], ["Se", "1a", 0.1864, 0.0512, 0.6414], ["Se", "1a", 0.7151, 0.9758, 0.3075], ["Se", "1a", 0.7959, 0.6522, 0.9706], ["Se", "1a", 0.815, 0.3167, 0.6372]], "relaxed_in": "r²SCAN", "starting_structure": "a calculated one from the Alexandria database"}, "ground_state": {"method": "r²SCAN", "program": "our DFT code", "energy_above_hull_meV_per_atom": 90, "magnetic_order": "none"}, "notes_on_the_results": {"notes": ["Within 1.5 eV of the Fermi level the density of states, per eV and atom and averaged over about 0.1 eV, is highest (0.92) at the lower end of that range. Within 1.5 eV of the Fermi level it is lowest (0.023) at −0.05 eV.", "The remaining notes are on the crystal's structure and ground state.", "The ground state's bands, in r²SCAN, touch or overlap only slightly, and that functional can close a real gap."]}, "run_times": {"this_property": ["Our DFT code, r²SCAN single point with density of states (8 atoms, 294 k-points, 1,716-point k-mesh for the density of states): 1.8 min on 16 vCPUs (AMD EPYC)."]}}